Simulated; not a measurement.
{"formula": "Na4Se3S", "space_group": "P3m1", "property": "spin–orbit splittings at the band edges", "method": {"name": "r²SCAN with spin–orbit coupling", "program": "dft", "known_error": "In our tests on 11 semiconductors with no atom heavier than tellurium, r²SCAN's split-off energies were typically 5% under the measured ones (in Carrier and Wei, arXiv:cond-mat/0403409), while its gaps are usually too narrow, and its spin splittings have had only one test against measurement (Sakano et al., arXiv:1205.3005)."}, "notes": ["The bands, and so the gap, were made self-consistent with spin–orbit coupling, with no atom moved."], "caution": "Some of these results are doubtful; see the notes after them.", "values": {"r²SCAN_gap_without_the_coupling_eV": 0.98, "r²SCAN_gap_with_the_coupling_eV": 0.87, "valence_top_at": "Γ", "conduction_bottom_at": "Γ", "valence_spin_splitting_meV": 0, "valence_spin_splitting_coefficient_α_eV_Å": "under 0.05", "conduction_spin_splitting_meV": 0, "conduction_spin_splitting_coefficient_α_eV_Å": 0.09}, "structure": {"cell": {"a": 4.608, "c": 10.628}, "sites": [["Na", "1a", 0, 0, 0], ["Na", "1a", 0, 0, 0.492], ["Na", "1b", "1/3", "2/3", 0.234], ["Na", "1c", "2/3", "1/3", 0.7467], ["Se", "1b", "1/3", "2/3", 0.6301], ["Se", "1b", "1/3", "2/3", 0.86], ["Se", "1c", "2/3", "1/3", 0.3519], ["S", "1c", "2/3", "1/3", 0.1348]], "relaxed_in": "r²SCAN", "starting_structure": "a calculated one from the Open Quantum Materials Database"}, "ground_state": {"method": "r²SCAN", "program": "dft", "energy_above_hull_meV_per_atom": 6, "magnetic_order": "none"}, "notes_on_the_results": {"notes": ["r²SCAN's gap with the coupling, 0.87 eV, is well under HSE06's with spin–orbit coupling, 1.46, which can make the spin splittings many times too large.", "Without the coupling, neither edge is a threefold level that lies clear of the other bands, so no split-off energy is given.", "Spins at the valence edge: the band's two branches lie within 1 meV of each other. Near Γ they have no splitting that is linear in k, or one with a coefficient under 0.05 eV Å.", "Spins at the conduction edge: the band's two branches lie within 1 meV of each other. Near Γ they part by 2αk, with a linear coefficient α of 0.09 eV Å across [0 0 1] and next to nothing along it. The spins circle round the point at right angles to k, in Rashba's pattern. Their component along any one axis makes up at most 50% of their squared length, with each direction of k weighted by its splitting squared. Rashba's pattern makes up 100% of the spins' squared length, with the same weights.", "The remaining notes are on the crystal's structure and ground state.", "At its size, the gap in r²SCAN is typically 20 to 40% too narrow, by our tests, and can be under half the real one."]}, "run_times": {"this_property": ["r²SCAN+SOC single point with band energies (8 atoms, 72 k-points, with a search for the band edges over many further k-points): 13 s on 16 vCPUs (AMD EPYC)."]}}